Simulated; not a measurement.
{"formula": "Mg2SiO4", "space_group": "Pnma", "property": "pair of antisites", "of": {"defect": "Mg and Si on each other's sites", "charge": 0}, "method": {"name": "r²SCAN supercell, relaxed in a fixed cell", "program": "our DFT code", "known_error": "It wasn't checked against measurement; in seven tests a larger cell changed it by up to 0.34 eV, and may change it by more where the two atoms aren't neighbours or leave their sites."}, "notes": ["Two nearby atoms of unlike elements, from among Mg and Si, were exchanged in a supercell of 112 atoms that repeats every 11.2 Å, and all atoms were relaxed in the fixed cell.", "Only the neutral defect was calculated, though in a crystal with a gap a charged one may cost less.", "An element's sites are numbered in the order in which the structure lists them.", "The remaining notes are on the crystal's structure and ground state.", "The gap in r²SCAN is typically 20 to 30% too narrow, by our tests."], "caution": "The crystal's structure or ground state is in some doubt; see the notes after the results.", "values": {"energy_to_exchange_two_nearby_atoms_eV": 3.75}, "structure": {"cell": {"a": 10.183, "b": 5.974, "c": 4.752}, "sites": [["Mg", "4a", 0, 0, 0], ["Mg", "4c", 0.2233, 0.25, 0.4911], ["Si", "4c", 0.4062, 0.25, 0.9259], ["O", "4c", 0.0535, 0.25, 0.722], ["O", "4c", 0.4084, 0.25, 0.266], ["O", "8d", 0.163, 0.5326, 0.2765]], "relaxed_in": "r²SCAN", "starting_structure": "a measured one from the Crystallography Open Database"}, "ground_state": {"method": "r²SCAN", "program": "our DFT code", "energy_above_hull_meV_per_atom": 0, "magnetic_order": "none"}, "notes_on_the_results": {"notes": ["The cheapest pair is Mg1–Si (2.69 Å), whose exchange takes 3.75 eV.", "The mean distance to the atoms that were nearest to each site goes from 2.09 to 1.85 Å with Si on Mg1's site and from 1.64 to 1.93 Å with Mg on Si's site. The distances that shorten by 0.4 Å or more, to under 3.6 Å, are 1 O–Si from 2.13 to 1.70 Å, 1 Mg–O from 3.82 to 3.37 Å, 2 O–O from 3.32 to 2.64 Å, 1 O–O from 3.10 to 2.66 Å and 1 O–O from 4.13 to 3.56 Å.", "The crystal's gap in r²SCAN is 5.66 eV, and the swap leaves 4.0 electrons in it, about 0.4 eV above the valence band. Further filled levels lie up to about 0.2 eV above the valence band.", "A learned potential (PET-OMat) gave DFT its first guesses, and found no other low minimum by pushing the atoms around this pair, leaving aside any in which it goes back. Also relaxed: Mg2–Si (2.78 Å), 0.73 eV higher.", "The remaining notes are on the crystal's structure and ground state.", "Only estimates put some other structures of this formula higher, so one may still be lower. They rest partly on a stored DFT result in ABINIT's r²SCAN, shifted by a fit to the scale of our DFT code's r²SCAN, and partly on structures that a learned potential relaxed, and DFT didn't."]}, "run_times": {"this_property": ["The learned potential PET-OMat, relaxations of a supercell with an antisite pair (112 atoms, 2 defect positions): 78 s on 16 vCPUs (AMD EPYC).", "Our DFT code, r²SCAN relaxation in a fixed cell, 3 runs (112 atoms, 4 k-points): from 61 s (4 steps) to 2.7 min (5 steps) on 16 vCPUs (AMD EPYC), summing to 5.1 min.", "Our DFT code, r²SCAN single point, 5 runs (112 atoms): from 58 s to 2.5 min (both of those: 4 k-points, spin-polarised) on 16 vCPUs (AMD EPYC), summing to 7.2 min.", "Our DFT code, r²SCAN single point, 2 runs (28 atoms): 7 s (16 k-points) and 14 s (64 k-points) on 4 vCPUs (Intel Xeon 6975P-C).", "Together these used 3.7 vCPU-hours.", "Its runs, timed or not, include those on the perfect crystal."]}}